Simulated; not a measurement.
{"formula": "Au5Ge2", "space_group": "C2/c", "property": "plasma frequency and Fermi velocity", "method": {"name": "r²SCAN", "program": "The DFT code and BoltzTraP2 26.3.1", "known_error": "In our tests on 28 metals, its plasma frequencies missed the measured ones by 13% in the median and were mostly too high, most of all in the magnets Fe and FeSn, at 1.7 and 2.6 times the measured."}, "notes": ["BoltzTraP2 interpolated the bands from 4730 irreducible k-points. The sums over the Fermi surface are at 300 K, without spin–orbit coupling. The plasma frequency is Drude's, unscreened. All electrons are taken to have one mean free path λ, which isn't calculated. Correlations that make electrons heavier are left out."], "values": {"plasma_frequency_eV": 4.58, "rms_fermi_velocity_1e5_m_per_s": 6.62, "resistivity_times_mean_free_path_1e-16_ohm_m2": 16.5, "lowest_plasma_frequency_eV": 4.28, "highest_plasma_frequency_eV": 4.94, "resistivity_times_mean_free_path_along_best_axis_1e-16_ohm_m2": 14.3, "resistivity_times_mean_free_path_along_worst_axis_1e-16_ohm_m2": 18.2}, "structure": {"cell": {"a": 15.905, "b": 5.94, "c": 5.724, "beta": 100.12}, "sites": [["Au", "4e", 0, 0.1659, 0.25], ["Au", "8f", 0.0964, 0.494, 0.5525], ["Au", "8f", 0.2437, 0.0407, 0.6274], ["Ge", "8f", 0.1159, 0.1286, 0.8339]], "relaxed_in": "r²SCAN", "starting_structure": "a calculated one from the Alexandria database"}, "ground_state": {"method": "r²SCAN", "program": "dft", "energy_above_hull_meV_per_atom": 82, "magnetic_order": "none"}, "notes_on_the_results": {"notes": ["The plasma frequency is 4.94 eV at 2° from a, 4.51 along b and 4.28 at 2° from the normal to the ab plane, with a root mean square of 4.58. On their own k-mesh, these sums have 0.35 states per eV and atom at the Fermi level.", "The resistivity times λ is 14.3 × 10⁻¹⁶ Ω m² along a, 17.6 along b and 18.2 normal to the ab plane, with a harmonic mean of 16.5."]}, "run_times": {"this_property": ["r²SCAN single point with band energies, 16 runs (14 atoms, 192 k-points): from 12 s (bands at 88 k-points) to 3.0 min (bands at 789 k-points) on 16 vCPUs, summing to 18 min.", "BoltzTraP2, band interpolation and Boltzmann transport, 4 runs (14 atoms, 6 bands): from 5 s (88 irreducible k-points) to 17 s (1,733 irreducible k-points) on 4 vCPUs (AMD EPYC), summing to 33 s.", "BoltzTraP2, band interpolation and Boltzmann transport (14 atoms, 6 bands, 4,730 irreducible k-points): 83 s on 32 vCPUs (AMD EPYC).", "Together these used 5.6 vCPU-hours."]}}